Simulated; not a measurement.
{"formula": "MgVAsO6", "space_group": "P-31c", "property": "Bader charges", "method": {"name": "r²SCAN, with Bader's analysis of the density", "program": "our DFT code", "known_error": "In our tests on over 100 crystals, our DFT code's and VASP's mean charges of an element differed by 0.01 e in the median, and by about 0.3 e at most, in perchlorates, where our DFT code's match a calculation with all the electrons."}, "notes": ["A Bader charge is not an oxidation state: in a salt it's usually smaller, and in an alloy it also counts how the atoms share the space.", "Our own script averages the atoms' charges, and gives any maximum of the density on a bond between two like atoms of a non-metal or metalloid to those atoms.", "The remaining notes are on the crystal's structure and ground state.", "The gap in r²SCAN is typically 20 to 30% too narrow, by our tests."], "values": {"mean_charges_e": {"Mg": 1.79, "V": 2.38, "As": 2.91, "O": -1.18}, "mean_basin_volumes_Å3": {"Mg": 5.0, "V": 6.1, "As": 5.7, "O": 12.4}}, "structure": {"cell": {"a": 4.832, "c": 9.005}, "sites": [["Mg", "2b", 0, 0, 0], ["V", "2c", "1/3", "2/3", 0.25], ["As", "2d", "2/3", "1/3", 0.25], ["O", "12i", 0.0072, 0.3657, 0.6378]], "relaxed_in": "r²SCAN", "starting_structure": "a calculated one from the Alexandria database"}, "ground_state": {"method": "r²SCAN", "program": "our DFT code", "energy_above_hull_meV_per_atom": 82, "magnetic_order": "none"}, "run_times": {"this_property": ["Our DFT code, r²SCAN single point with Bader charges (18 atoms, 256 k-points): 18 s on 4 vCPUs (AMD EPYC)."]}}